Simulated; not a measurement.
{"formula": "BeSiAsP", "space_group": "I2_12_12_1", "property": "electric field gradients and quadrupole couplings", "method": {"name": "r²SCAN", "program": "dft", "known_error": "In our tests on 74 crystals, 83 quadrupole couplings of various elements lay typically 10% from the measured ones, and within 25% four times in five, though small ones can be far off."}, "notes": ["The gradients are for atoms at rest. Vzz is the tensor's principal value of largest size. A coupling is the size of eQVzz/h, for the isotope's tabulated quadrupole moment Q (Stone, IAEA, INDC(NDS)-0833, 2021).", "The remaining notes are on the crystal's structure and ground state.", "The gap in r²SCAN is typically 20 to 30% too narrow, by our tests."], "caution": "Some of these results are doubtful; see the notes after them.", "structure": {"cell": {"a": 5.221, "b": 5.233, "c": 10.416}, "sites": [["Be", "4c", 0, 0.25, 0.119], ["Si", "4c", 0, 0.25, 0.6213], ["As", "4a", 0.7692, 0, 0.25], ["P", "4b", 0.25, 0.0107, 0]], "relaxed_in": "r²SCAN", "starting_structure": "a calculated one from the Open Quantum Materials Database"}, "values": {"sites": {"Be": {"Vzz_1e21_V_per_m2": -0.059, "asymmetry": 0.81, "isotope": "9Be", "quadrupole_coupling_size_MHz": 0.075, "highest_NQR_line_MHz": 0.041}, "Si": {"Vzz_1e21_V_per_m2": 0.12, "asymmetry": 0.9}, "As": {"Vzz_1e21_V_per_m2": -16.7, "asymmetry": 0.73, "Vzz_axis": "at 33° to its shortest bond (to Be)", "isotope": "75As", "quadrupole_coupling_size_MHz": 126, "highest_NQR_line_MHz": 68.3}, "P": {"Vzz_1e21_V_per_m2": -6.82, "asymmetry": 0.76}}}, "ground_state": {"method": "r²SCAN", "program": "dft", "energy_above_hull_meV_per_atom": 8, "magnetic_order": "none"}, "notes_on_the_results": {"notes": ["By Löwdin's projections, As's p orbital along the axis of Vzz holds 1.34 electrons, and the two across it 1.11 each on average. These counts move charge from anions to cations, so they compare only between sites with like neighbours, and to about 0.03 electron. In our tests such counts followed large changes of a gradient, but not always those of about 10%.", "Where the asymmetry is near 1, Vzz's sign and axis say little."]}, "run_times": {"this_property": ["r²SCAN single point with electric field gradients (8 atoms, 245 k-points): 7 s on 4 vCPUs (AMD EPYC).", "r²SCAN single point (8 atoms, 245 k-points): 8 s on 4 vCPUs (AMD EPYC).", "Together these used 60 vCPU-seconds."]}}